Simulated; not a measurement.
{"material": "amorphous SiO₂/largely crystalline HfO₂ with an oxide layer of 50% Mg and 50% Rb", "family": "dipole layers between amorphous silica and largely crystalline hafnia", "design": {"dopant": "Rb", "codopant": "Mg", "share": 50}, "added_cations_1e14_per_cm2": {"Mg": 3.63, "Rb": 3.63}, "method": "Learned potentials made this structure. NEP89 quenched the two films, and PET-MAD relaxed them, and then, with every mass set to 25 u, melted the middle of the stack at 5000 K, held it at 3200 K for 4.5 ps, cooled it to 1400 K in 9 ps and then to 100 K, and relaxed it. r²SCAN at 500 eV (PAW, Γ point, dipole correction) then relaxed it for up to 12 steps, towards 0.12 eV/Å. Atoms tagged 0 stayed where the potentials put them, and those tagged 2 moved as one body. The undoped stacks' and crystalline oxides' values were calculated beforehand in the DFT code, with the same PAW files. A threshold shift is the vacuum step of a blank, which is the same stack with a layer of HfO₂, less this stack's.", "check_against_measurements": "This method missed its check: for six elements, differences between mean shifts were 0.32 V off, where 0.25 was allowed and predicting no change gives 0.44. That supports a large change's direction, and not its size. The other quantities are unchecked. No measured shift was compared for Rb.", "limits": "There is no silicon channel, gate metal or fixed charge, and the layer was put at the interface by hand. The potentials have no explicit long-range electrostatics. PET-MAD's energies favour large dipoles more than r²SCAN's do, so it probably exaggerates differences between layers. The slab's free faces can set its gap. The melt's height is fixed by an assumed volume for each oxide, which the added thickness mostly repeats.", "note": "This is one small glass. Its step scatters from glass to glass by 0.6 to 1.2 V, depending on the layer, so only the mean of many is a prediction. A state's shares are as the DFT code divides it among the atoms, and another division would give other shares.", "zero_of_the_shifts": "The blank only adds HfO₂ to HfO₂, which should shift nothing, yet its vacuum step lies 0.26 ± 0.05 V from that of the stack with no layer, for an unknown cause. So the zero of these shifts is unsure by about that much, and those from the blank were mostly more negative than the measured ones.", "threshold_shift_of_all_cells_V": {"mean": -1.329, "standard_error": 0.092, "cells": 126, "mean_from_the_stack_with_no_layer": -1.071}, "r2SCAN": {"vacuum_step_hafnia_less_silica_eV": 0.12, "slab_gap_eV": 3.636, "highest_filled_state_shares": {"O": 0.95, "Si": 0.0, "Hf": 0.05, "Rb": 0.0, "Mg": 0.0}, "lowest_empty_state_shares": {"O": 0.62, "Si": 0.16, "Hf": 0.01, "Rb": 0.09, "Mg": 0.12}, "threshold_shift_V": -0.868, "largest_force_left_eV_per_angstrom": 0.061, "dopants": {"Mg": {"effective_coordination_number": 4.24, "oxygen_bond_angstrom": 2.018, "share_of_its_oxygens_on_Si": 0.35, "share_of_its_oxygens_on_Hf": 0.65}, "Rb": {"effective_coordination_number": 5.31, "oxygen_bond_angstrom": 2.908, "share_of_its_oxygens_on_Si": 0.57, "share_of_its_oxygens_on_Hf": 0.62}}, "Si_O_Si_bridges": 44, "oxygens_on_one_Si": 8, "O_O_bonds": 0}, "structure_from_the_learned_potentials": {"cell_angstrom": [10.5, 10.5, 29.0], "elements": "O Si Si O Si Si O O O O O O O O Si Si O Si O O Si O Si O O O O O O O O O Si Si Si Si O Si O O O O O O O O O Si Si Si O O Si O Si Si Si O O Si O Si O O O O O O O O Si O O O O Hf O Hf Hf O O Hf O O Hf O O O O O O O O O Hf O O O O Hf Hf O Hf Hf Hf O O Hf O Hf O O Hf Hf Hf O Hf O Hf Hf O Hf O O O O O O O O O O O O Hf O O Hf O O Hf Hf O O Rb O O Mg Mg O Rb O Rb Rb O Mg O Mg", "tags": "00111101010010011110101010000111100000111001111110000100010111100000100121211221211121122222111212121221122221222221121211111112212111122221121211111111111111", "positions_angstrom": [[3.792, 8.636, 7.854], [7.759, 6.128, 6.121], [9.851, 1.149, 9.652], [4.625, 9.302, 12.474], [10.356, 8.783, 9.042], [0.963, 7.493, 11.581], [2.529, 9.743, 5.925], [4.096, 5.133, 10.029], [0.84, 8.974, 7.728], [9.534, 7.382, 9.173], [9.82, 1.981, 8.256], [0.315, 0.647, 6.236], [0.868, 8.607, 10.325], [5.934, 2.507, 5.83], [5.158, 8.145, 8.595], [4.868, 9.854, 10.939], [7.513, 5.012, 14.502], [3.157, 1.224, 9.319], [3.402, 10.38, 10.35], [5.305, 6.587, 8.213], [0.779, 3.319, 14.422], [7.894, 6.068, 7.732], [3.271, 5.571, 11.334], [7.062, 10.428, 5.785], [6.557, 2.966, 9.97], [6.581, 5.103, 5.673], [7.075, 1.338, 7.982], [5.059, 8.904, 5.547], [7.426, 7.683, 5.712], [5.208, 8.456, 10.163], [2.134, 8.505, 12.367], [6.009, 0.424, 10.511], [8.009, 3.446, 10.607], [0.003, 4.905, 6.26], [1.467, 10.311, 7.009], [2.9, 5.617, 6.054], [6.392, 8.9, 7.852], [5.436, 4.038, 6.138], [3.15, 4.281, 12.24], [1.817, 6.224, 11.022], [7.872, 3.956, 12.129], [0.161, 3.307, 6.106], [8.515, 2.015, 5.934], [4.148, 6.734, 12.064], [10.152, 7.293, 12.364], [8.849, 2.06, 10.56], [2.874, 2.356, 10.475], [8.036, 3.648, 13.774], [6.101, 1.56, 9.269], [7.073, 1.446, 6.364], [10.377, 5.223, 7.858], [4.625, 1.343, 8.562], [3.629, 8.592, 6.218], [8.651, 4.803, 9.858], [6.535, 8.962, 6.213], [9.963, 1.967, 6.636], [4.356, 5.309, 8.478], [1.468, 2.513, 13.087], [9.2, 5.596, 5.538], [2.855, 2.682, 12.168], [0.686, 0.956, 10.471], [3.64, 8.022, 12.918], [9.396, 10.076, 9.251], [1.372, 5.433, 5.586], [4.016, 4.548, 5.467], [2.956, 5.472, 7.679], [5.168, 4.098, 7.753], [2.117, 0.875, 8.083], [9.667, 3.498, 14.062], [3.246, 7.139, 5.646], [9.157, 5.873, 8.711], [7.045, 2.463, 14.172], [4.302, 7.472, 23.533], [2.638, 4.203, 17.582], [0.804, 10.286, 23.488], [2.736, 5.234, 19.447], [4.289, 9.612, 19.841], [0.804, 3.666, 21.998], [4.304, 8.918, 22.011], [0.88, 3.871, 19.752], [6.056, 5.081, 21.517], [3.016, 5.902, 15.582], [1.661, 6.905, 16.62], [9.6, 9.049, 17.8], [4.303, 3.666, 22.001], [6.124, 8.992, 17.959], [8.73, 1.076, 17.607], [6.056, 10.331, 21.527], [0.803, 5.032, 23.473], [7.802, 10.286, 23.488], [7.806, 5.033, 23.474], [2.554, 5.08, 21.518], [7.862, 9.118, 19.846], [2.867, 1.58, 18.248], [6.172, 5.469, 16.037], [7.801, 2.228, 23.529], [5.828, 1.551, 18.38], [7.801, 7.473, 23.532], [7.899, 3.879, 19.908], [6.053, 6.328, 23.103], [7.907, 7.797, 18.059], [4.302, 2.226, 23.532], [0.804, 8.92, 22.014], [4.364, 2.818, 17.679], [0.948, 2.812, 17.906], [2.554, 2.551, 21.716], [9.554, 7.805, 21.722], [7.804, 8.919, 22.012], [9.552, 10.332, 21.532], [0.772, 7.824, 18.151], [6.053, 7.805, 21.72], [2.553, 10.332, 21.529], [9.553, 6.327, 23.104], [9.552, 1.084, 23.112], [2.553, 6.328, 23.103], [9.633, 6.553, 17.84], [9.514, 5.192, 19.336], [0.804, 2.228, 23.528], [9.432, 0.029, 19.262], [6.053, 1.081, 23.11], [4.573, 6.542, 16.736], [2.396, 10.438, 19.378], [3.467, 7.607, 14.426], [4.518, 2.035, 15.954], [1.016, 6.408, 19.517], [6.227, 4.1, 17.562], [9.544, 3.686, 17.916], [9.553, 2.553, 21.718], [4.308, 10.284, 23.485], [0.605, 1.158, 19.034], [4.305, 5.032, 23.474], [4.638, 4.689, 14.94], [7.286, 7.102, 16.308], [0.749, 9.219, 19.869], [6.186, 10.362, 19.445], [9.554, 5.08, 21.516], [6.052, 2.552, 21.717], [7.802, 3.667, 21.999], [2.554, 7.806, 21.721], [4.281, 3.837, 19.796], [7.709, 2.566, 18.399], [2.553, 1.083, 23.111], [4.206, 6.512, 19.387], [0.804, 7.472, 23.532], [9.817, 6.493, 15.008], [4.013, 1.86, 12.868], [1.554, 4.736, 14.641], [1.669, 10.134, 11.281], [5.072, 2.798, 14.274], [7.614, 6.304, 19.295], [7.458, 6.797, 11.978], [7.824, 1.186, 19.906], [6.922, 0.106, 15.586], [2.576, 0.178, 15.47], [2.521, 9.066, 17.943], [4.342, 8.026, 18.148], [0.908, 2.492, 15.84], [5.906, 5.284, 19.568]]}, "structure_after_r2SCAN": {"cell_angstrom": [10.5, 10.5, 29.0], "elements": "O Si Si O Si Si O O O O O O O O Si Si O Si O O Si O Si O O O O O O O O O Si Si Si Si O Si O O O O O O O O O Si Si Si O O Si O Si Si Si O O Si O Si O O O O O O O O Si O O O O Hf O Hf Hf O O Hf O O Hf O O O O O O O O O Hf O O O O Hf Hf O Hf Hf Hf O O Hf O Hf O O Hf Hf Hf O Hf O Hf Hf O Hf O O O O O O O O O O O O Hf O O Hf O O Hf Hf O O Rb O O Mg Mg O Rb O Rb Rb O Mg O Mg", "tags": "00111101010010011110101010000111100000111001111110000100010111100000100121211221211121122222111212121221122221222221121211111112212111122221121211111111111111", "positions_angstrom": [[3.792, 8.636, 7.854], [7.759, 6.128, 6.121], [9.846, 1.122, 9.636], [4.636, 9.32, 12.461], [10.381, 8.782, 9.056], [1.003, 7.525, 11.562], [2.529, 9.743, 5.925], [4.099, 5.098, 10.011], [0.84, 8.974, 7.728], [9.577, 7.371, 9.17], [9.82, 1.981, 8.256], [0.315, 0.647, 6.236], [0.902, 8.662, 10.335], [5.934, 2.507, 5.83], [5.158, 8.145, 8.595], [4.875, 9.886, 10.937], [7.91, 4.819, 14.467], [3.163, 1.214, 9.301], [3.396, 10.404, 10.367], [5.305, 6.587, 8.213], [1.058, 3.109, 14.288], [7.894, 6.068, 7.732], [3.274, 5.578, 11.297], [7.062, 10.428, 5.785], [6.559, 2.987, 9.953], [6.581, 5.103, 5.673], [7.075, 1.338, 7.982], [5.059, 8.904, 5.547], [7.426, 7.683, 5.712], [5.195, 8.491, 10.148], [2.168, 8.496, 12.386], [6.029, 0.433, 10.488], [8.035, 3.42, 10.562], [0.003, 4.905, 6.26], [1.467, 10.311, 7.009], [2.9, 5.617, 6.054], [6.392, 8.9, 7.852], [5.436, 4.038, 6.138], [3.139, 4.28, 12.181], [1.83, 6.25, 10.978], [8.023, 3.922, 12.081], [0.161, 3.307, 6.106], [8.515, 2.015, 5.934], [4.169, 6.746, 11.971], [10.174, 7.318, 12.314], [8.805, 1.995, 10.519], [2.887, 2.392, 10.379], [8.344, 3.482, 13.669], [6.099, 1.571, 9.268], [7.073, 1.446, 6.364], [10.377, 5.223, 7.858], [4.625, 1.343, 8.562], [3.629, 8.592, 6.218], [8.66, 4.773, 9.813], [6.535, 8.962, 6.213], [9.963, 1.967, 6.636], [4.356, 5.309, 8.478], [1.765, 2.253, 12.992], [9.2, 5.596, 5.538], [3.065, 2.665, 12.042], [0.685, 0.948, 10.441], [3.695, 7.999, 12.89], [9.391, 10.056, 9.231], [1.372, 5.433, 5.586], [4.016, 4.548, 5.467], [2.956, 5.472, 7.679], [5.168, 4.098, 7.753], [2.117, 0.875, 8.083], [9.973, 3.279, 13.846], [3.246, 7.139, 5.646], [9.157, 5.873, 8.711], [7.361, 2.283, 14.016], [4.644, 7.392, 23.247], [2.994, 4.156, 17.268], [1.147, 10.207, 23.202], [3.058, 5.182, 19.181], [4.623, 9.524, 19.546], [1.146, 3.587, 21.712], [4.647, 8.838, 21.725], [1.234, 3.796, 19.469], [6.398, 5.002, 21.23], [3.302, 5.683, 15.494], [1.966, 6.753, 16.442], [9.914, 8.978, 17.509], [4.646, 3.586, 21.714], [6.443, 8.922, 17.668], [9.138, 1.037, 17.333], [6.398, 10.252, 21.24], [1.145, 4.952, 23.187], [8.144, 10.206, 23.201], [8.148, 4.953, 23.187], [2.896, 5.0, 21.231], [8.192, 9.033, 19.545], [3.198, 1.501, 18.011], [6.484, 5.402, 15.85], [8.143, 2.148, 23.243], [6.176, 1.44, 18.066], [8.143, 7.393, 23.246], [8.248, 3.798, 19.619], [6.395, 6.248, 22.817], [8.219, 7.724, 17.773], [4.644, 2.146, 23.245], [1.146, 8.84, 21.727], [4.7, 2.726, 17.449], [1.262, 2.696, 17.698], [2.897, 2.472, 21.43], [9.896, 7.726, 21.435], [8.146, 8.839, 21.726], [9.895, 10.252, 21.245], [1.079, 7.754, 17.912], [6.395, 7.725, 21.434], [2.895, 10.253, 21.243], [9.895, 6.247, 22.817], [9.894, 1.005, 22.826], [2.896, 6.248, 22.817], [9.944, 6.493, 17.593], [9.839, 5.114, 19.062], [1.146, 2.148, 23.242], [9.767, -0.056, 18.986], [6.395, 1.001, 22.824], [4.869, 6.404, 16.574], [2.728, 10.35, 19.115], [3.639, 7.534, 14.379], [4.784, 2.015, 15.688], [1.329, 6.334, 19.268], [6.539, 4.004, 17.327], [9.896, 3.635, 17.641], [9.895, 2.473, 21.431], [4.65, 10.204, 23.199], [0.946, 1.075, 18.834], [4.647, 4.952, 23.187], [5.024, 4.686, 14.632], [7.585, 7.067, 15.994], [1.076, 9.138, 19.585], [6.514, 10.274, 19.164], [9.897, 5.0, 21.23], [6.394, 2.473, 21.431], [8.145, 3.588, 21.712], [2.896, 7.726, 21.435], [4.603, 3.769, 19.499], [8.047, 2.481, 18.125], [2.896, 1.003, 22.825], [4.509, 6.468, 19.175], [1.146, 7.393, 23.246], [10.164, 6.296, 14.869], [4.363, 1.934, 12.57], [1.824, 4.522, 14.516], [1.672, 10.208, 11.382], [5.412, 2.756, 14.044], [7.896, 6.213, 18.965], [7.489, 6.704, 12.234], [8.158, 1.101, 19.612], [7.363, -0.06, 15.36], [2.968, 0.064, 15.268], [2.83, 8.994, 17.663], [4.649, 7.964, 17.905], [1.192, 2.26, 15.668], [6.208, 5.214, 19.3]]}, "run_times": ["melt and quench of 2 cells with the learned potential PET-MAD, 64 runs (158 atoms): 4,064 to 5,571 s each on 4 vCPUs (AMD EPYC).", "r²SCAN relaxation, 126 runs (158 atoms): 115 to 1,168 s each on 16 vCPUs (AMD EPYC, Intel Xeon).", "HSE06 single point, 4 runs (158 atoms): 514 to 966 s each on 16 vCPUs (AMD EPYC, Intel Xeon)."]}